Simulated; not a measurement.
{"formula": "CaYMgZn", "space_group": "F-43m", "property": "Bader charges", "method": {"name": "r²SCAN, with Bader's analysis of the density", "program": "our DFT code", "known_error": "In our tests on over 100 crystals, our DFT code's and VASP's mean charges of an element differed by 0.01 e in the median, and by about 0.3 e at most, in perchlorates, where our DFT code's match a calculation with all the electrons."}, "notes": ["A Bader charge is not an oxidation state: in a salt it's usually smaller, and in an alloy it also counts how the atoms share the space.", "Our own script averages the atoms' charges, and gives any maximum of the density on a bond between two like atoms of a non-metal or metalloid to those atoms.", "Electrons between the atoms, as in an electride, count as an atom's unless the density has a maximum there."], "structure": {"cell": {"a": 7.457}, "sites": [["Ca", "4a", 0, 0, 0], ["Y", "4b", 0.5, 0.5, 0.5], ["Mg", "4c", 0.25, 0.25, 0.25], ["Zn", "4d", 0.75, 0.75, 0.75]], "relaxed_in": "r²SCAN", "starting_structure": "a calculated one from the Alexandria database"}, "values": {"mean_charges_e": {"Ca": 1.26, "Y": 1.14, "Mg": -0.59, "Zn": -1.81}, "mean_basin_volumes_Å3": {"Ca": 15.5, "Y": 22.8, "Mg": 28.6, "Zn": 36.8}}, "ground_state": {"method": "r²SCAN", "program": "our DFT code", "energy_above_hull_meV_per_atom": 96, "magnetic_order": "none"}, "run_times": {"this_property": ["Our DFT code, r²SCAN single point with Bader charges (4 atoms, 13×13×13 k-mesh): 15 s on 4 vCPUs (Intel Xeon)."]}}